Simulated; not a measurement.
{"formula": "Pb", "space_group": "Fm-3m", "property": "the elastic constants, and the bulk, shear and Young's moduli", "method": {"name": "small strains, starting from the crystal as relaxed in PBEsol", "program": "our DFT code", "run_in": "PBEsol", "as_run": ["Our DFT code strained the relaxed crystal, in PBEsol."], "in_general": "The cell is strained slightly along each independent direction, its atoms are relaxed, and the elastic constants are read from the stresses, in the ground state's own method and magnetic order. The moduli are Hill's means for a dense polycrystal at 0 K. They say how a perfect crystal gives at first, and nothing of when it yields or breaks. Our DFT code, VASP or ABINIT gives the forces and stresses, and our own scripts fit the constants to them. Outside our DFT code they also relax the atoms, and they correct VASP's stress for its cutoff."}, "notes": ["Our DFT code strained the relaxed crystal, in PBEsol."], "caution": "Some of these results are doubtful; see the notes after them.", "structure": {"cell": {"a": 4.936}, "sites": [["Pb", "4a", 0, 0, 0]], "relaxed_in": "PBEsol", "starting_structure": "a measured one from the Crystallography Open Database"}, "values": {"bulk_modulus_in_GPa": 48, "shear_modulus_in_GPa": 13, "Young's_modulus_in_GPa": 35}, "notes_on_the_results": {"notes": ["Elastic constants in GPa (atoms relaxed under strains of about 2%): C₁₁ = 55.9, C₁₂ = 43.3, C₄₄ = 19.9.", "A polycrystal, by Hill's mean: bulk modulus 47.5 GPa, shear modulus 12.6 GPa, Young's modulus 34.6 GPa, Poisson's ratio 0.38. The crystal is so anisotropic that the mean is only a rough guide, since Reuss's and Voigt's bounds put the shear modulus between 10.7 and 14.4 GPa."]}, "run_times": {"this_calculation": ["Our DFT code, PBEsol relaxation in a fixed cell for the elastic constants, 2 runs (1 atom, 23×23×23 k-mesh, 1 step): 6 s each on 4 vCPUs (AMD EPYC)."]}}